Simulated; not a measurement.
{"formula": "LiErSe2", "space_group": "R-3m", "property": "phonon spectrum", "method": {"name": "harmonic phonons by finite displacements in r²SCAN", "program": "Our DFT code for the forces and phonopy 4.13 for the interpolation, with our own scripts for the force constants and sums", "known_error": "In our tests of r²SCAN on insulators without moments, the highest optical frequency at Γ, without any longitudinal shift, was typically 1.3% from the measured one (91 crystals) and the entropy at 298 K 1.2% (62), with nine in ten within about 6 and 4%, but one soft polar mode was 30% too low."}, "notes": ["The force constants are from frozen waves at 13 distinct wavevectors, on a superlattice that is at least 16 Å across.", "The LO–TO splitting is from Born charges and ε∞ found by perturbation theory in our DFT code with r²SCAN.", "The optical frequencies at Γ are without the shift of the longitudinal modes.", "The sums over the modes are given whether or not the crystal survives to each temperature, and leave out anharmonicity and thermal expansion.", "The sums also lack the part of the 4f electrons that are held in the core.", "An instability between the calculated wavevectors could be missed, as could a weak one to a uniform strain.", "The Debye temperature is that of a Debye spectrum with the same mean frequency, and can lie far from the usual one, which rests on the sound waves.", "The dispersion's lines are in the reciprocal axes of the conventional cell, and run from Γ up to the wave that doubles the primitive cell. A point with * is interpolated, which is least sure for the lowest branches, and can make a real mode imaginary. At ζ = 0 the longitudinal modes have their shift for that direction.", "Wavevectors q are in the reciprocal axes of the conventional cell.", "Our tests of these vibrations against measurement had no crystal with a partly filled 4f shell in the core.", "The remaining notes are on the crystal's structure and ground state.", "Er is calculated as trivalent, with its 4f electrons held in the core, so their moment and levels are left out. Its PAW file is pslibrary's, regenerated with an added f projector that was set by agreement with VASP.", "The gap in r²SCAN is usually too narrow, but the 4f levels that are left out, above all Pr's and Tb's, can really lie inside a wide gap, and make the real one narrower still."], "caution": "The crystal's structure or ground state is in some doubt; see the notes after the results.", "structure": {"cell": {"a": 4.019, "c": 19.422}, "sites": [["Li", "3a", 0, 0, 0], ["Er", "3b", 0, 0, 0.5], ["Se", "6c", 0, 0, 0.2498]], "relaxed_in": "r²SCAN", "starting_structure": "a calculated one from the Materials Project"}, "values": {"has_imaginary_modes": false, "highest_frequency_cm-1": 320, "optical_frequencies_at_gamma_cm-1": [120, 120, 132, 132, 148, 155, 155, 174, 252], "highest_longitudinal_frequency_at_gamma_cm-1": 319, "frequencies_at_zone_boundary_cm-1": {"q = (0, 0, 3/2)": [31, 31, 61, 115, 115, 128, 128, 158, 161, 161, 210, 320], "q = (0, 1/2, 1)": [59, 72, 100, 131, 132, 133, 149, 158, 164, 175, 176, 247], "q = (1/2, 0, 1/2)": [67, 71, 111, 130, 135, 145, 158, 159, 168, 171, 178, 220]}, "dispersion_cm-1": {"(ζ, 0, 0)": {"ζ = 0": [0, 0, 0, 120, 126, 132, 132, 148, 155, 174, 252, 257], "ζ = 3/8*": [62, 66, 103, 127, 134, 139, 156, 159, 163, 165, 189, 239], "ζ = 3/4": [50, 55, 82, 125, 133, 143, 149, 155, 157, 164, 205, 227], "ζ = 9/8*": [38, 45, 56, 116, 128, 130, 137, 154, 159, 165, 215, 287], "ζ = 3/2": [59, 72, 100, 131, 132, 133, 149, 158, 164, 175, 176, 247]}, "(ζ, ζ, 0)": {"ζ = 0": [0, 0, 0, 120, 126, 132, 132, 148, 155, 174, 252, 257], "ζ = 1/6*": [51, 63, 89, 126, 136, 146, 146, 151, 158, 166, 206, 240], "ζ = 1/4": [64, 85, 100, 130, 144, 151, 156, 160, 164, 166, 184, 218], "ζ = 1/3*": [64, 98, 99, 136, 140, 148, 159, 159, 170, 178, 195, 196], "ζ = 1/2": [59, 72, 100, 131, 132, 133, 149, 158, 164, 175, 176, 247]}, "(0, 0, ζ)": {"ζ = 0": [0, 0, 0, 120, 120, 132, 132, 155, 155, 174, 205, 319], "ζ = 3/8*": [11, 11, 22, 119, 119, 131, 131, 156, 156, 172, 206, 319], "ζ = 3/4": [21, 21, 41, 118, 118, 129, 129, 158, 158, 166, 208, 319], "ζ = 9/8*": [28, 28, 55, 116, 116, 128, 128, 160, 160, 160, 210, 319], "ζ = 3/2": [31, 31, 61, 115, 115, 128, 128, 158, 161, 161, 210, 320]}}, "density_of_states": {"bin_width_cm-1": 20, "percent_of_modes": [0, 1, 7, 8, 5, 4, 18, 24, 17, 4, 5, 3, 2, 0, 0, 0]}, "mean_frequency_cm-1": 140, "mean_frequency_by_element_cm-1": {"Li": 183, "Er": 102, "Se": 138}, "debye_temperature_of_the_mean_frequency_K": 269, "widest_gap_cm-1": 0, "zero_point_energy_meV_per_atom": 26.1, "vibrational_free_energy_meV_per_atom": {"50 K": 25, "100 K": 21, "200 K": -1, "298 K": -35, "600 K": -181, "1000 K": -434}, "vibrational_entropy_J_per_K_mol_atoms": {"50 K": 4.3, "100 K": 13.6, "200 K": 27.9, "298 K": 37.2, "600 K": 54.3, "1000 K": 66.9}, "isochoric_heat_capacity_J_per_K_mol_atoms": {"50 K": 8.7, "100 K": 17.7, "200 K": 22.7, "298 K": 23.9, "600 K": 24.7, "1000 K": 24.8}, "isochoric_specific_heat_at_298_K_J_per_g_K": 0.288, "mean_on_site_force_constant_N_per_m": {"Li": 14, "Er": 128, "Se": 95}, "rms_displacement_along_one_axis_at_298_K_Å": {"Li": 0.196, "Er": 0.093, "Se": 0.093}, "rms_displacement_along_one_axis_at_0_K_Å": {"Li": 0.118, "Er": 0.035, "Se": 0.042}, "rms_displacement_by_axis_at_298_K_Å": {"Li": {"c": 0.184, "perpendicular to c": 0.203}, "Er": {"c": 0.106, "perpendicular to c": 0.085}, "Se": {"c": 0.094, "perpendicular to c": 0.092}}}, "ground_state": {"method": "r²SCAN", "program": "our DFT code", "energy_above_hull_meV_per_atom": 0, "magnetic_order_without_4f_moments": "none"}, "notes_on_the_results": {"notes": ["The zone's boundary is listed only where a wave doubles the cell. The softest mode there has 58% of its kinetic energy on Er and 42% on Se, and moves the atoms mostly perpendicular to c. Er moves furthest.", "The spectrum has no gap wider than 6 cm⁻¹.", "The remaining notes are on the crystal's structure and ground state.", "Learned potentials relaxed some other structures of this formula and put them higher, and DFT didn't calculate them, so one may still be lower."]}, "run_times": {"this_property": ["Our DFT code, r²SCAN single point, 19 runs: from 8 s (4 atoms, 256 k-points) to 36 s (8 atoms, 128 k-points) on 4 vCPUs (AMD EPYC), summing to 8.0 min.", "Our DFT code, r²SCAN single point, 35 runs (16 atoms, 64 k-points): 17 to 34 s each on 16 vCPUs (AMD EPYC), summing to 12 min.", "Our DFT code, r²SCAN DFPT permittivity and Born charges with their ground state (4 atoms, 108 k-points, 864-point k-mesh for the field's response in a reduced basis, 1,176-point k-mesh for the sum of the electric susceptibility): 2.8 min on 4 vCPUs (AMD EPYC).", "phonopy, phonon spectrum and thermal properties from given force constants (4 atoms): 3 s on 4 vCPUs (AMD EPYC).", "phonopy, phonon density of states from given force constants (4 atoms): 2 s on 4 vCPUs (AMD EPYC).", "phonopy, phonon dispersion from given force constants (4 atoms): 2 s on 4 vCPUs (AMD EPYC).", "Together these used 4.0 vCPU-hours."]}}